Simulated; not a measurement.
{"fragment": "SiH2I", "formula": "SiH2I", "face": "ZrSi₂(021)", "about": "Part of a network of reactions for the thermal atomic layer deposition of ZrSi2 on itself. The slab was cut from the crystal at rev-vdW-DF2's lattice (a = 3.698, b = 14.789, c = 3.674 Å), and is 8.9 Å thick, with its lowest 56% of atoms held and Si outermost. In rev-vdW-DF2 it had the lowest surface energy, by only 2.8%, of 36 endings of 9 low-index faces that aren't polar, each in its smallest cell, at chemical potentials midway between those of the film's equilibria with its two neighbouring solids. In rev-vdW-DF2's tests of this slab with Cl, CO and an adatom, a finer k-mesh than the energies' moved an energy of adsorption by up to 0.02 eV (1.3%), a wider cell (where the site was the same) by 0.03 eV (2.3%), and more held layers by 0.10 eV (7.1%), where the percentages are of those energies' mean size. By rev-vdW-DF2's static energies this ending would take up more Si even at the film's Si-poor limit, so a lone fragment here binds to a face that would probably be partly covered.", "method": "Plane-wave PAW DFT. rev-vdW-DF2 made the structures and vibrations, from starts that learned potentials proposed, and r²SCAN+rVV10, optB88-vdW and RPBE are single points on those structures. optB88-vdW is close kin to rev-vdW-DF2, so their agreement shows little, and RPBE has no dispersion, so it binds large fragments too weakly. A star marks what is adsorbed. Each fragment is alone in its cell on a clean face, where a film that grows is crowded and rough. Energies are electronic, with no zero-point energy unless they say so. The slab is Zr18Si36, with its lowest 30 atoms held, in a cell of 0.92 nm² by 25 Å, with a dipole correction. Its k-mesh is 2×2 shifted for structures and 3×3 for energies, which are extrapolated from a Gaussian smearing of 0.2 eV. Each energy had a search for lower electronic states. rev-vdW-DF2's also tested for a magnet, and the other methods have spin only where it found one. Free molecules and solids were relaxed in rev-vdW-DF2 too, in cells and meshes of their own, and each method has one cutoff for them and the slab. Atoms count as bonded within 1.22 times the sum of their covalent radii plus 0.1 Å, and hollows of different stacking aren't told apart. Wavenumbers are with the slab held still, so by the reduced mass the stretch of a bond to one of its atoms is too low, by up to about half where that atom is much the lighter.", "search": "The learned potential PET-MAD relaxed 40 starts, which were made by docking it at random sites. It then tried 16 changes to the lowest. Another learned potential relaxed 96 more starts. DFT relaxed 6 of the proposed structures.", "known_errors": ["Against 9 binding energies of H, O and small molecules on Ru, Rh and Ir, derived from measurements, the mean absolute error was 0.33 eV (29% of the mean size) in rev-vdW-DF2, 0.49 (43%) in r²SCAN+rVV10, 0.33 (29%) in optB88-vdW and 0.29 (25%) in RPBE. In rev-vdW-DF2, all of them were too strong. RPBE's error is mostly that of NH₃ and two alkanes, which it binds too weakly or not at all. In rev-vdW-DF2, 7 differences between them of over 0.2 eV (0.61 on average) were 25% off, and 100% had the right sign. So rev-vdW-DF2 missed our pass mark (0.2 eV and 25%, with differences under 50% off and 85% right in sign). Trends between faces are barely tested. No measured case had a halogen, a precursor or a large ligand, or was on Mo or a compound.", "A random 75 early fragments were searched again, about three times as hard and from another seed. In rev-vdW-DF2 that found a state over 0.1 eV lower (3% of a mean formation energy) in 6 of them, by at most 0.8 eV. The larger ones among them had had about 50 to 65 starts on PET-MAD, where later ones have 112."], "first_starts_that_became_something_else_on_PET-MAD": {"SiH2* + I*": 9, "SiHI* + H*": 1}, "formation_energy_eV": {"reaction": "SiH4(g) + HI(g) → SiH2I* + 1.5 H2(g)", "rev-vdW-DF2": -1.94, "r²SCAN+rVV10": -2.05, "optB88-vdW": -1.93, "RPBE": -1.21, "range": "0.84 eV, 47% of their mean size (0.12 eV without RPBE)", "signs": "agree"}, "in_rev-vdW-DF2": {"bonded": "Si to 1 Si and 1 Zr; H to 1 Zr", "bonds_to_the_slab_Å": {"Si1–Si(s)": [2.32], "Si1–Zr(s)": [2.99], "H2–Zr(s)": [2.15]}, "own_bonds_Å": {"Si1–H2": 1.56, "Si1–H3": 1.49, "Si1–I4": 2.47}, "bader_charge_e": -0.28, "bader_charges_e": {"Si1": 1.5, "H2": -0.66, "H3": -0.61, "I4": -0.5}, "work_function_eV": {"clean": 4.95, "with_it": 4.84}, "d_band_centre_of_the_bonded_atoms_when_clean_eV": 1.31, "largest_move_of_a_slab_atom_Å": 0.2, "wavenumbers_cm-1": "20 27 65 165 266 370 423 636 727 1067 1742 2157", "poses_and_their_eV_above_it_on_the_structures_mesh": [["Si to 1 Si and 1 Zr; H to 1 Zr", 0.0], ["Si to 1 Si and 1 Zr; H to 1 Zr", 0.24], ["Si to 1 Si and 2 Zr; H to 1 Zr (×2)", 0.43], ["Si to 1 Si and 1 Zr; H to 1 Zr; I to 1 Zr", 0.43]], "structure_Å": "Si1 0.00 0.00 1.44; H2 -1.32 0.75 1.08; H3 0.79 1.00 2.20; I4 -0.78 -1.75 2.99; Zr(s) -1.42 0.80 -1.07; Si(s) 0.93 -0.76 -0.55"}, "doubts": ["Some of these results are doubtful; see the notes after them."], "notes_on_the_results": {"doubts": ["It has a pose 0.24 eV lower in rev-vdW-DF2 that counts as broken, though its Si–I distance is only 3.39 Å, so its energy depends on where a bond is taken to end.", "In DFT 1 of its 6 starts didn't stay whole, and the lowest of those became SiH2* + I*, so this minimum may be a high and short-lived one, whose energy is no guide to how strongly the face binds it."]}, "run_times": ["a search for a fragment's poses with the learned potential PET-MAD (58 atoms): 237 s on 16 vCPUs (Intel Xeon).", "relaxations with a learned potential, and not DFT (58 atoms): 16 s on one shared H100.", "rev-vdW-DF2 relaxation of a slab, 7 runs (54 to 58 atoms): 18 to 200 s each on 16 vCPUs (AMD EPYC, Intel Xeon).", "rev-vdW-DF2 single point on a slab, with a search for lower electronic states, 3 runs (54 to 58 atoms): 11 to 145 s each on 16 vCPUs (AMD EPYC).", "r²SCAN+rVV10 single point on a slab, with a search for lower electronic states, 2 runs (54 to 58 atoms): 83 to 105 s each on 16 vCPUs (Intel Xeon).", "optB88-vdW single point on a slab, with a search for lower electronic states, 2 runs (54 to 58 atoms): 49 to 50 s each on 16 vCPUs (Intel Xeon).", "RPBE single point on a slab, with a search for lower electronic states, 2 runs (54 to 58 atoms): 16 to 19 s each on 16 vCPUs (AMD EPYC, Intel Xeon).", "rev-vdW-DF2 force constants of an adsorbate by finite differences in the DFT code (58 atoms): 289 s on 16 vCPUs (Intel Xeon)."]}